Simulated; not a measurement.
{"film": "amorphous In–Ga–Zn oxide (In:Ga:Zn = 2:2:1)", "defect": "one added H", "method": "Plane-wave PAW DFT in VASP 6.6.1, with the potentials In_d, Ga_d_GW, Zn, O and H, at 450 eV, in a periodic amorphous cell of about 72 metal atoms, made self-consistent at the one k-point (¼, ¼, ¼). Each run begins with a rough one in PBEsol, which in a charged cell gives a BRMIX warning, as it starts from neutral atoms. Every run is a single point at a structure that r²SCAN relaxed in our DFT code, in a cell that a learned potential had quenched. A defect's structure is a minimum from a search about one site. It needn't be the lowest there, nor its charge the stable one. The cell has one defect for about 100 O, and a uniform background cancels any charge. Its O are matched to the perfect film's by the least movement, which also names any vacant site, and a distance from the defect is from the nearest of that site and its H. The O K edge is the absorption of X-rays by one O's 1s electron, in the dipole approximation, as the mean of three polarisations. The cell is made self-consistent, without spin, with a whole 1s electron or half of one taken from that O and from the cell, in the meta-GGA r²SCAN or LAK. With that density held, the empty levels are found at four special k-points. A line's energy is its level, plus the cost in total energy of the whole hole in the same functional, plus one constant for each method, which puts crystalline ZnO's highest peak at 537.6 eV, the median of seven published spectra, which span 1.1 eV. Lines are Gaussians, 1 eV wide at half height, and there are no vibrations or excitations of a second electron. Everything is for 528 to 548 eV. The edge is where the cross-section first reaches 0.25 Mb, the mean energy is weighted by it, and a peak is a maximum that stands out by 3% of the highest. An initial-state shift is the depth of r²SCAN's 1s level with no hole, less the mean in the perfect cell. For that, the levels of the half of the atoms that lie furthest from the defect are aligned with the perfect cell's. The O is the hydroxyl's, or at a vacancy the one within 4 Å whose level the vacancy changes most, up or down. It's compared with the O at the same site of the perfect film. A film's spectrum would be the mean over all its O. The initial-state shifts aren't corrected for the charged defect's periodic images or background. In, Ga and Zn count as bonded to O within 2.65, 2.35 and 2.5 Å, and to H within 2.45, 2.2 and 2.25, and H to O within 1.3.", "film's_making": "The film is modelled by 8 cubic, periodic and stoichiometric cells of 168 atoms, with no surface and no hydrogen of their own. A learned potential cooled each from a melt, at 10 K/ps from 1,900 to 700 K, at no pressure. r²SCAN relaxed the cells to zero pressure, though a cube keeps a shear stress of about 1 GPa, and aged them: it put a vacancy (neutral, and +2) or a proton at each O, or a hydride beside each metal atom, relaxed, undid that and relaxed again, and kept any form that was over 0.04 eV lower with no O–O or metal–metal bond. A wider search can still find lower ones. A sputtered or ALD film isn't made so, and its structure may differ.", "known_errors": "At three sites in r²SCAN with a whole hole, a 3×3×3 mesh in place of the four k-points changed the cross-section by 1% on average, and moved the edge and peaks by at most 0.1 eV, though a faint peak can come or go. No larger cell was tried, and no second code has repeated a spectrum.", "lab_check": "Six measured peaks of crystalline β-Ga₂O₃, In₂O₃ and Mg(OH)₂ were compared with our nearest ones. On the scale that we had fixed beforehand, from the highest peaks of ZnO and MgO, r²SCAN's with a whole hole were 1.0 eV off on average, or 30% of the peaks' spacing, which misses our bar of 15%. That matched different peaks of MgO, so after seeing the spectra we set the scale here on ZnO alone. On it the miss is 0.5 eV (15%) with a whole hole in either functional, which is no fresh test. Half a hole does as well on the oxides, but gives no separate first peak in the hydroxide. The heights weren't checked, and we found no measured spectrum of a film like these or of a defect.", "series": "O K edges: added H atoms in amorphous In–Ga–Zn oxide (In:Ga:Zn = 2:2:1)", "cell": {"name": "cell 1, site 90", "atoms_with_no_defect": "In28 Ga28 Zn14 O98", "side_Å": 12.92, "film's_density_g/cm³": 5.88}, "charge": "+1", "hydrogen_is": "a hydroxyl", "atoms_within_4_Å_of_the_defect_or_described_below,_by_their_numbers_in_this_cell,_xyz_in_Å": "H 168: 0.00 0.00 0.00; O 165: -0.31 -0.12 0.91; O 125: 1.47 0.73 -1.60; O 90: 1.21 -1.95 -0.45; In 16: -0.15 -2.33 1.12; In 11: 2.76 -0.40 -0.33; O 117: -2.04 -1.35 -1.40; In 25: -2.06 1.18 1.59; In 1: 1.11 0.74 2.68; O 160: 2.56 0.95 1.24; O 119: -2.67 1.40 -0.45; Ga 38: -2.36 0.42 -1.97; Zn 60: 0.97 2.58 -1.51; Ga 30: 0.69 0.10 -3.14; O 141: -1.00 0.90 -3.09; O 130: -0.90 0.82 3.25; O 123: 1.00 -2.08 2.87; O 133: -0.61 3.64 -0.71; Ga 49: 1.24 -3.03 -1.94; O 163: 0.64 -1.78 -3.31; In 4: -3.46 -1.76 0.08; O 121: -3.49 -0.46 1.69; O 144: -2.23 -2.74 1.79; O 74: 1.06 2.92 2.50", "about_this_form": ["A wider search in r²SCAN has since found a lower form at this site and charge."], "O": "atom 165", "is": "a hydroxyl's O", "neighbours_(and_how_many_O_each_metal_has)": "In at 2.22 Å (5 O), In at 2.28 Å (6 O), In at 2.42 Å (5 O); H at 0.973 Å", "from_the_defect_Å": 0.97, "in_the_perfect_film": "In at 2.08 Å (5 O), In at 2.13 Å (5 O), In at 2.13 Å (6 O)", "moved_from_there_Å": 0.53, "initial-state_shift_in_r²SCAN_eV": 0.97, "of_which_the_change_from_the_perfect_film_eV": 1.3, "absorption_in_the_perfect_film": {"cross-section_in_Mb_at_every_0.5_eV_from_528_eV": {"r²SCAN, whole hole": "0.00 0.00 0.00 0.00 0.01 0.06 0.22 0.58 0.90 1.00 0.85 0.64 0.53 0.52 0.54 0.54 0.56 0.65 0.70 0.63 0.59 0.58 0.58 0.58 0.55 0.51 0.48 0.46 0.42 0.42 0.43 0.44 0.41 0.37 0.33 0.30 0.30 0.33 0.35 0.36 0.36", "r²SCAN, half a hole": "0.00 0.00 0.00 0.01 0.04 0.13 0.33 0.58 0.84 0.99 0.94 0.80 0.69 0.65 0.61 0.61 0.67 0.75 0.77 0.79 0.76 0.69 0.70 0.70 0.67 0.63 0.61 0.56 0.52 0.51 0.54 0.53 0.48 0.44 0.37 0.34 0.36 0.38 0.39 0.40 0.39", "LAK, whole hole": "0.00 0.00 0.00 0.00 0.01 0.06 0.24 0.61 0.89 0.97 0.84 0.63 0.53 0.52 0.53 0.54 0.56 0.64 0.69 0.62 0.57 0.55 0.55 0.54 0.52 0.48 0.44 0.43 0.41 0.42 0.43 0.44 0.41 0.36 0.33 0.31 0.31 0.33 0.34 0.35 0.36"}, "peaks_in_eV_(and_Mb)": {"r²SCAN, whole hole": "532.4 (1.00), 536.9 (0.70)", "r²SCAN, half a hole": "532.6 (1.00), 537.6 (0.79)", "LAK, whole hole": "532.4 (0.97), 536.9 (0.69), 543.3 (0.44)"}, "edge_eV": {"r²SCAN, whole hole": 531.06, "r²SCAN, half a hole": 530.82, "LAK, whole hole": 531.02}, "mean_energy_eV": {"r²SCAN, whole hole": 538.26, "r²SCAN, half a hole": 538.32, "LAK, whole hole": 538.23}}, "absorption_with_the_defect": {"cross-section_in_Mb_at_every_0.5_eV_from_528_eV": {"r²SCAN, whole hole": "0.00 0.00 0.00 0.00 0.00 0.00 0.00 0.00 0.01 0.06 0.21 0.50 0.76 0.87 0.94 1.22 1.33 1.09 0.93 0.77 0.71 0.80 0.79 0.69 0.60 0.54 0.50 0.47 0.45 0.46 0.45 0.40 0.39 0.42 0.43 0.40 0.36 0.35 0.36 0.34 0.33", "r²SCAN, half a hole": "0.00 0.00 0.00 0.00 0.00 0.00 0.00 0.01 0.04 0.12 0.28 0.47 0.65 0.70 0.63 0.67 0.87 0.98 1.01 0.98 1.02 1.04 0.99 0.97 0.90 0.81 0.73 0.64 0.59 0.59 0.54 0.49 0.50 0.52 0.50 0.44 0.42 0.43 0.41 0.38 0.38", "LAK, whole hole": "0.00 0.00 0.00 0.00 0.00 0.00 0.00 0.00 0.01 0.04 0.17 0.47 0.76 0.94 1.09 1.35 1.33 0.99 0.85 0.73 0.66 0.75 0.77 0.68 0.59 0.50 0.46 0.46 0.45 0.46 0.45 0.40 0.37 0.40 0.43 0.41 0.36 0.34 0.35 0.34 0.33"}, "peaks_in_eV_(and_Mb)": {"r²SCAN, whole hole": "535.8 (1.35), 538.7 (0.81), 544.9 (0.43)", "r²SCAN, half a hole": "534.4 (0.71), 538.3 (1.04), 544.5 (0.53)", "LAK, whole hole": "535.7 (1.40), 538.8 (0.78), 545.0 (0.43)"}, "edge_eV": {"r²SCAN, whole hole": 533.09, "r²SCAN, half a hole": 532.92, "LAK, whole hole": 533.16}, "mean_energy_eV": {"r²SCAN, whole hole": 539.08, "r²SCAN, half a hole": 539.63, "LAK, whole hole": 539.04}}, "change_from_the_perfect_film_eV": {"edge": {"r²SCAN, whole hole": 2.03, "r²SCAN, half a hole": 2.1, "LAK, whole hole": 2.14}, "mean energy": {"r²SCAN, whole hole": 0.82, "r²SCAN, half a hole": 1.3, "LAK, whole hole": 0.81}}, "run_times": ["r²SCAN ground state, with core levels and field gradients, in VASP, 2 runs (168 to 169 atoms): 593 to 822 s each on 16 vCPUs (AMD EPYC, Intel Xeon).", "r²SCAN single point with a core hole, and its absorption at that density, in VASP, 2 runs (168 to 169 atoms): 2,483 to 2,641 s each on 16 vCPUs (AMD EPYC).", "r²SCAN single point with half a core hole, and its absorption at that density, in VASP, 2 runs (168 to 169 atoms): 2,199 to 2,838 s each on 16 vCPUs (AMD EPYC, Intel Xeon).", "LAK single point with a core hole, and its absorption at that density, in VASP, 2 runs (168 to 169 atoms): 2,862 to 4,593 s each on 16 vCPUs (AMD EPYC, Intel Xeon).", "LAK ground state, with core levels and field gradients, in VASP, 2 runs (168 to 169 atoms): 747 to 872 s each on 16 vCPUs (AMD EPYC)."]}